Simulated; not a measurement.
{"formula": "Pr2Sc3Si4", "space_group": "Pnma", "property": "plasma frequency and Fermi velocity", "method": {"name": "r²SCAN", "program": "Our DFT code and BoltzTraP2 26.3.1", "known_error": "In our tests on 28 metals, its plasma frequencies missed the measured ones by 13% in the median and were mostly too high, most of all in the magnets Fe and FeSn, at 1.7 and 2.6 times the measured."}, "notes": ["BoltzTraP2 interpolated the bands from 360 irreducible k-points. The sums over the Fermi surface are at 300 K, without spin–orbit coupling. The plasma frequency is Drude's, unscreened. All electrons are taken to have one mean free path λ, which isn't calculated. Correlations that make electrons heavier are left out.", "The remaining notes are on the crystal's structure and ground state.", "Pr is calculated as trivalent, with its 4f electrons held in the core, so their moment and levels are left out. Its PAW file is pslibrary's, regenerated with an added f projector that was set by agreement with VASP."], "structure": {"cell": {"a": 7.249, "b": 14.251, "c": 7.565}, "sites": [["Pr", "8d", 0.0123, 0.0982, 0.1727], ["Sc", "4c", 0.3397, 0.25, 0.9981], ["Sc", "8d", 0.171, 0.1255, 0.6758], ["Si", "4c", 0.2121, 0.25, 0.3839], ["Si", "4c", 0.4662, 0.25, 0.6262], ["Si", "8d", 0.1509, 0.5396, 0.4631]], "relaxed_in": "r²SCAN", "starting_structure": "a calculated one from the Materials Project"}, "values": {"plasma_frequency_eV": 1.48, "rms_fermi_velocity_1e5_m_per_s": 1.54, "resistivity_times_mean_free_path_1e-16_ohm_m2": 38.2, "lowest_plasma_frequency_eV": 1.34, "highest_plasma_frequency_eV": 1.69, "resistivity_times_mean_free_path_along_best_axis_1e-16_ohm_m2": 30.9, "resistivity_times_mean_free_path_along_worst_axis_1e-16_ohm_m2": 44.3}, "ground_state": {"method": "r²SCAN", "program": "our DFT code", "energy_above_hull_meV_per_atom": 0, "magnetic_order_without_4f_moments": "none"}, "notes_on_the_results": {"notes": ["The plasma frequency is 1.69 eV along c, 1.40 along a and 1.34 along b, with a root mean square of 1.48. On their own k-mesh, these sums have 0.77 states per eV and atom at the Fermi level.", "The resistivity times λ is 30.9 × 10⁻¹⁶ Ω m² along c, 42.4 along a and 44.3 along b, with a harmonic mean of 38.2."]}, "run_times": {"this_property": ["Our DFT code, r²SCAN single point with band energies, 7 runs (36 atoms, 64 k-points): from 31 s (bands at 27 k-points) to 2.3 min (bands at 320 k-points) on 16 vCPUs (AMD EPYC), summing to 11 min.", "BoltzTraP2, band interpolation and Boltzmann transport, 4 runs (36 atoms, 16 bands): from 2 s (27 irreducible k-points) to 3 s (360 irreducible k-points) on 4 vCPUs (AMD EPYC), summing to 10 s.", "Together these used 2.9 vCPU-hours."]}}